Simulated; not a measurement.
{"formula": "Eu4Mg4Fe3H22", "space_group": "P-43m", "property": "relaxed structure and formation energy", "method": {"name": "r²SCAN", "program": "dft", "known_error": "On compounds other than oxides and halides in our tests, it missed measured formation enthalpies by 0.06 eV per atom and volumes by 1.6% on average. Its competing phases and elements may have used any of our builds. Put on one zero, their energies agreed within 0.13 meV per atom in nine of ten, but about one magnetic run in fifty ended in another state."}, "notes": ["A learned potential took the relaxation's first steps, and DFT finished it. No distortion of lower symmetry was looked for, except any that an order of spins or orbitals brings, so the crystal may be unstable against one.", "The hull is built from a list of measured and predicted phases of these elements, in the same method. Most of those were relaxed by a learned potential and then loosely by DFT, which in a few left the potential's cell as it was.", "In our tests the cohesive energies of 22 transition metals missed by 0.4 eV per atom on average, and a compound carries its elements' errors in proportion.", "The formation energy leaves out zero-point energy, which matters with so much hydrogen.", "A label such as H1 counts that element's sites, in the structure's order.", "Our list of phases has no other structure of this formula, so none was compared.", "r²SCAN can make the volume of a compound of divalent Eu 5% too small.", "r²SCAN can choose the wrong magnetic order in a metal."], "caution": "Some of these results are doubtful; see the notes after them.", "structure": {"cell": {"a": 6.767}, "sites": [["Eu", "4e", 0.2083, 0.2083, 0.2083], ["Mg", "4e", 0.7092, 0.7092, 0.7092], ["Fe", "3c", 0, 0.5, 0.5], ["H", "4e", 0.8676, 0.8676, 0.8676], ["H", "6g", 0.2341, 0.5, 0.5], ["H", "12h", 0.2661, 0.5, 0]], "relaxed_in": "r²SCAN", "before_relaxation": {"source": "a guess, made by putting other elements into another crystal's structure, and relaxing or resizing it with learned potentials", "space_group": "P-43m", "cell": {"a": 6.768}, "sites": [["Eu", "4e", 0.2095, 0.2095, 0.2095], ["Mg", "4e", 0.71, 0.71, 0.71], ["Fe", "3c", 0, 0.5, 0.5], ["H", "4e", 0.8686, 0.8686, 0.8686], ["H", "6g", 0.2335, 0.5, 0.5], ["H", "12h", 0.2663, 0.5, 0]]}}, "values": {"formation_energy_eV_per_atom": -0.476, "energy_above_hull_meV_per_atom": 0, "cohesive_energy_eV_per_atom": 2.93, "band_gap_eV": 0.0, "states_at_fermi_level_per_eV_per_atom": 0.08, "unenhanced_sommerfeld_coefficient_mJ_per_K2_per_mol_of_atoms": 0.19, "density_g_per_cm3": 4.79, "volume_Å3_per_atom": 9.39, "magnetic_order": "ferromagnetic", "kind_of_order_is_decided_in_this_method": false, "net_moment_μB_per_formula_unit": 28.0, "dimensions_of_bonding": 3, "is_polar": false, "nearest_neighbours_Å": {"Fe–H": 1.58, "Mg–H": 1.86, "Eu–H": 2.42}, "neighbours": {"Eu": "12 H (3 at 2.42, 6 at 2.46 and 3 at 2.80 Å) [EuH₁₂ anticuboctahedron]", "Mg": "10 H (1 at 1.86, 3 at 2.04 and 6 at 2.43 Å)", "Fe": "6 H at 1.58 Å [FeH₆ octahedron]", "H1": "1 Mg at 1.86 Å and 3 Eu at 2.42 Å", "H2": "1 Fe at 1.58 Å, 2 Mg at 2.04 Å and 2 Eu at 2.80 Å", "H3": "1 Fe at 1.58 Å, 2 Mg at 2.43 Å and 2 Eu at 2.46 Å"}, "shortest_distances_of_other_pairs_Å": {"Mg–Fe": 2.81, "Eu–Fe": 3.13, "Eu–Mg": 3.47, "Eu–Eu": 3.99}, "lowest_mixture_of_other_formulas": [{"formula": "EuMg2FeH8", "space_group": "P-3m1", "share_of_atoms": 0.727, "formation_energy_eV_per_atom": -0.428, "structure_is_by_analogy": true}, {"formula": "Eu2FeH6", "space_group": "Fm-3m", "share_of_atoms": 0.273, "formation_energy_eV_per_atom": -0.578, "structure_is_from": "the Materials Project"}], "energy_above_that_mixture_meV_per_atom": -7}, "notes_on_the_results": {"notes": ["The states at the Fermi level are averaged over about 0.1 eV. Its bands overlap so little that this average may be what gives it most of them, so they and the Sommerfeld coefficient are only rough.", "Through its 12 H, Eu shares faces with 6 Mg and 3 Fe, edges with 3 Eu, and corners with 9 Eu. Through its 10 H, Mg shares faces with 6 Eu and 3 Fe, and corners with 9 Mg. Through its 6 H, Fe shares faces with 4 Eu and 4 Mg.", "The formation energy is relative to distorted bcc Eu (antiferromagnetic in r²SCAN), hcp Mg, ferromagnetic bcc Fe and H₂ molecules.", "The relaxed crystal is itself among the listed phases, one built by analogy with a form of Ca₄Mg₄Fe₃H₂₂.", "The magnetic order is undecided, since the lowest states are too close to rank with confidence.", "Any gap is under 0.05 eV, as the valence and conduction bands touch or nearly do. They are at most 0.01 eV apart. r²SCAN puts europium's filled 4f states too high, which often closes a gap, and then makes its magnetic order unreliable. In that functional the crystal's electrons nearly fill whole bands, so the real one may well be a semiconductor."]}, "run_times": {"relaxation_and_ground_state": ["The learned potential PET-OMat, first guess at the structure, which DFT may not use (33 atoms): 11 s on 4 vCPUs (AMD EPYC).", "r²SCAN single point (33 atoms, 32 k-points, spin-polarised): 39 s on 4 vCPUs (Intel Xeon).", "r²SCAN single point, 20 runs (spin-polarised): from 16 s (33 atoms, 128 k-points, light settings) to 1.9 min (66 atoms, 216 k-points) on 16 vCPUs, summing to 13 min.", "r²SCAN relaxation (33 atoms, 128 k-points, spin-polarised, 6 steps): 32 s on 16 vCPUs (Intel Xeon).", "r²SCAN single point with band energies, 3 runs (33 atoms, 432 k-points, spin-polarised): from 35 s (bands at 48 k-points) to 52 s (bands at 118 k-points) on 16 vCPUs, summing to 2.2 min.", "Together these used 4.4 vCPU-hours."]}}